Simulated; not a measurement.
{"formula": "TaV2", "space_group": "Fd-3m", "property": "a calculation that gave no result", "of": {"calculation": "a core-hole calculation", "settings": {"element": "Ta", "functional": "hse06"}}, "method": {"name": "a core-hole calculation in HSE06, for the crystal as relaxed in r²SCAN", "program": "dft"}, "notes": ["The remaining notes are on the crystal's structure and ground state.", "A real form can lie above another if it is made at high pressure or temperature. DFT can also misrank two forms, as r²SCAN puts rutile above anatase, and hcp Co above bcc."], "structure": {"origin_choice": 2, "cell": {"a": 7.099}, "sites": [["Ta", "8a", 0.125, 0.125, 0.125], ["V", "16d", 0.5, 0.5, 0.5]], "relaxed_in": "r²SCAN", "starting_structure": "a measured one from the Crystallography Open Database"}, "ground_state": {"method": "r²SCAN", "program": "dft", "energy_above_hull_meV_per_atom": 15, "magnetic_order": "none"}, "notes_on_the_results": {"notes": ["The DFT code gave no binding energy, since with the hole the supercell's moments or occupations changed by more than it allows for a hole.", "The remaining notes are on the crystal's structure and ground state.", "The crystal lies 15 meV per atom above another structure of this formula, one built by analogy in space group P6_3/mmc."]}, "run_times": {"this_calculation": ["HSE06 single point (6 atoms, 6×6×6 k-mesh): 25 s on 16 vCPUs (AMD EPYC).", "HSE06 ΔSCF core-level binding energy from a ground state and a spin-polarised core-hole run, with its final state rejected (48 atoms, 3×3×3 k-mesh): 3.8 h on 16 vCPUs (AMD EPYC).", "Together these used 60 vCPU-hours."]}}